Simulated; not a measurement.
{"formula": "CaPd2Ag10", "space_group": "Fmmm", "property": "vacancy", "of": {"defect": "Ag vacancy", "site": ["Ag", "8d", 0.25, 0, 0.25], "charge": 0}, "method": {"name": "r²SCAN supercell, relaxed in a fixed cell", "program": "dft", "known_error": "In 25 pure metals the vacancy's energy was 0.3 eV from the measured one on average and up to 1.1 eV off; no alloy or metallic compound was checked, and of magnetic compounds only two oxides, whose O vacancies were 0.3 and 0.9 eV too high."}, "notes": ["It is in a supercell of 52 atoms that repeats every 10.9 Å.", "An element's sites are numbered in the order in which the structure lists them."], "caution": "Some of these results are doubtful; see the notes after them.", "structure": {"cell": {"a": 5.449, "b": 13.143, "c": 13.438}, "sites": [["Ca", "4a", 0, 0, 0], ["Pd", "8e", 0.25, 0.25, 0], ["Ag", "8d", 0.25, 0, 0.25], ["Ag", "16m", 0, 0.1093, 0.3921], ["Ag", "16m", 0, 0.1781, 0.172]], "relaxed_in": "r²SCAN", "starting_structure": "a calculated one from the Alexandria database"}, "values": {"formation_energy_with_its_atom_put_in_its_element_eV": 0.77, "the_same_with_no_atom_moved_eV": 0.95, "element_as": "fcc Ag (space group Fm-3m)", "change_of_net_moment_muB": 0.0}, "ground_state": {"method": "r²SCAN", "program": "dft", "energy_above_hull_meV_per_atom": 56, "magnetic_order": "none"}, "notes_on_the_results": {"notes": ["Of the sites that DFT relaxed, the cheapest is Ag1.", "Relaxing moves the nearest atoms: 10 Ag by 0.01 to 0.13 Å inwards.", "A learned potential (PET-OMat) gave DFT its first guesses, and found no other low minimum by pushing the atoms around this vacancy. Also relaxed: Ag3, 0.06 eV higher (its largest move is Ag's 0.20 Å); Ag2, 0.20 eV higher (its largest move is Ag's 0.12 Å).", "The crystal lies above a mixture that has elemental Ag, so Ag's chemical potential in it may be above the element's, which would raise the energy by as much."]}, "run_times": {"this_property": ["The learned potential PET-OMat, relaxations of a supercell with a vacancy (51 atoms, 3 defect positions): 38 s on 16 vCPUs (AMD EPYC).", "r²SCAN relaxation in a fixed cell, 4 runs (16 k-points): from 31 s (51 atoms, 4 steps) to 66 s (52 atoms, 4 steps) on 16 vCPUs, summing to 3.3 min.", "r²SCAN single point, 13 runs: from 21 s (51 atoms, 16 k-points) to 4.5 min (51 atoms, 144 k-points) on 16 vCPUs, summing to 26 min.", "r²SCAN single point (13 atoms, 64 k-points): 47 s on 4 vCPUs (Intel Xeon).", "Together these used 8.0 vCPU-hours.", "Its runs, timed or not, include those on the perfect crystal, but not any shared ones behind its element's energy."]}}